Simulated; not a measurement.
{"formula": "PrVO4", "space_group": "P2_1/c", "property": "refractive index and optical absorption", "method": {"name": "r²SCAN by independent particles, moved to HSE06's gap, without excitons, local fields, phonons or spin–orbit coupling", "program": "our DFT code", "known_error": "We have no test with 4f electrons held in the core, and in our tests on 54 other crystals with direct gaps over 1.2 eV, it missed the refractive index measured below the gap by 3% on average."}, "notes": ["The 4f electrons of Pr are held in the core, so every transition from or to them is missing, and the real crystal can absorb light below these onsets.", "The onsets share the error of HSE06's gap. In our tests on 35 oxides of early transition metals to which it gave over 4 eV, HSE06's gap was always wider than the measured one, mostly an edge of absorption, by 1.0 eV on average.", "Coordinates of k are in the reciprocal axes of the conventional cell.", "The remaining notes are on the crystal's structure and ground state.", "A real form can lie above another if it is made at high pressure or temperature. DFT can also misrank two forms, as r²SCAN puts rutile above anatase, and hcp Co above bcc.", "Pr is calculated as trivalent, with its 4f electrons held in the core, so their moment and levels are left out. Its PAW file is pslibrary's, regenerated with an added f projector that was set by agreement with VASP.", "Pr's filled 4f level can really lie above the anions' bands, and narrow the gap greatly.", "The gap in r²SCAN is usually too narrow, unless a real 4f level lies inside it."], "caution": "The crystal's structure or ground state is in some doubt; see the notes after the results.", "values": {"refractive_index_at_long_wavelengths": 2.06, "electronic_permittivity": 4.26, "refractive_index_at_589_nm": 2.11, "refractive_index_at_589_nm_by_polarisation": {"along b": 2.06, "nearly perpendicular to the ab plane": 2.07, "at 3° from a": 2.2}, "birefringence_at_long_wavelengths": 0.124, "birefringence_at_589_nm": 0.135, "abbe_number": 31, "onset_of_direct_absorption_at_1_per_μm_eV": 5.18, "onset_above_band_gap_eV": 0.09, "onset_of_direct_absorption_at_10_per_μm_eV": 5.43, "direct_absorption_at_589_nm_per_μm": 0, "efficiency_of_an_ideal_solar_cell_0.5_μm_thick_by_direct_absorption_percent": 0.0}, "structure": {"cell": {"a": 6.678, "b": 7.239, "c": 8.34, "beta": 125.81}, "sites": [["Pr", "4e", 0.1771, 0.1544, 0.2774], ["V", "4e", 0.3148, 0.6636, 0.1996], ["O", "4e", 0.1141, 0.6546, 0.6129], ["O", "4e", 0.1777, 0.0034, 0.7525], ["O", "4e", 0.3471, 0.6039, 0.0194], ["O", "4e", 0.3878, 0.2185, 0.115]], "relaxed_in": "r²SCAN", "starting_structure": "a calculated one from the Materials Project"}, "ground_state": {"method": "r²SCAN", "program": "our DFT code", "energy_above_hull_meV_per_atom": 22, "magnetic_order_without_4f_moments": "none"}, "notes_on_the_results": {"notes": ["Every transition is moved up by 1.23 eV, which makes the least direct gap 5.18 eV, as in HSE06. The band gap in HSE06 is 5.10 eV, and without phonons nothing is absorbed between the two.", "The transition across r²SCAN's least direct gap, at a point near k = (0.32, 0.17, 0.2), is weak: its Kane energy 2|p|²/m is 0.24 eV, as a mean over polarisations. The first transition at that point whose mean Kane energy is 1 eV or more lies 0.81 eV higher.", "Some polarisation reaches 1 per μm at 5.18 eV, and at 5.27 eV all of them do, a spread of 0.09 eV. The first polarisation lies perpendicular to the bc plane and the last along b, 90° apart.", "Up to 12 eV, the mean ε₂, smoothed by 0.1 eV, has peaks of 5.6 at 6.0 eV and 6.3 at 8.8 eV.", "The remaining notes are on the crystal's structure and ground state.", "The crystal lies 22 meV per atom above another structure of this formula, one from the Materials Project in space group I4_1/amd."]}, "run_times": {"this_property": ["Our DFT code, HSE06 single point with band energies (24 atoms, 20 k-points, bands at 9 k-points): 3.7 min on 16 vCPUs (AMD EPYC).", "Our DFT code, r²SCAN single point with independent-particle optics, 2 runs (24 atoms, 48 k-points): 42 s (1 k-point for the optics, 82 empty bands) and 12 min (111 empty bands, k·p interpolation between the k-points) on 4 vCPUs (AMD EPYC).", "Together these used 1.8 vCPU-hours."]}}